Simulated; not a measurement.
{"formula": "Sn2O(C4O4)·H2O", "space_group": "C2/m", "property": "one free layer's structure and bands, and the energy to peel it off the crystal", "method": {"name": "r²SCAN+rVV10, with HSE06 for the gap that is marked so", "program": "dft", "known_error": "In our tests its exfoliation energies lay within the wide scatter of measurements for three crystals and 35% under the one measurement for a fourth, the gaps of 11 monolayers were on average a fifth narrower than tunnelling spectra give on a substrate (which itself narrows them), and the ionisation energies of three dichalcogenides were within 0.15 eV of the usual values on a substrate, so that with the narrow gaps their affinities came out 0.4 to 0.6 eV too large, while wide-gap BN's ionisation energy was 1.5 eV too small. Those tests were all without HSE06."}, "notes": ["The layer's other figures leave out spin–orbit coupling.", "The layer was relaxed with about 14 Å of vacuum between its images, keeping its symmetry, and wasn't tested for distortions or unstable vibrations. Its cell is converged to about 0.3% by its stress, with any steps made between relaxations in fixed cells.", "The space group and the ground state are the bulk crystal's, as are the sizes of the errors in the later notes, though their warnings about the method hold for the layer too.", "The remaining notes are on the crystal's structure and ground state.", "The gap in r²SCAN+rVV10 is typically 20 to 30% too narrow, by our tests."], "caution": "Some of these results are doubtful; see the notes after them.", "values": {"exfoliation_energy_meV_per_Å2": 21.7, "exfoliation_energy_meV_per_atom": 44, "layer_band_gap_eV": 2.93, "layer_gap_is_direct": true, "layer_valence_top_at": "Γ", "layer_conduction_bottom_at": "Γ", "layer_band_gap_hse06_eV": 3.67, "layer_band_gap_with_spin_orbit_eV": 2.93, "layer_ionisation_energy_eV": 5.37, "layer_electron_affinity_eV": 2.43, "layer_magnetic_order": "none", "layer_thickness_between_outermost_nuclei_Å": 5.4, "layer_strain_when_freed_percent": {"least": -1.7, "greatest": -0.6}, "layer_spacing_in_the_crystal_Å": 5.97, "shortest_contact_between_layers_Å": 2.97}, "structure": {"free_layer": {"layer_group_in_its_standard_setting": "c2/m11", "cell": {"a": 7.756, "b": 8.206, "gamma": 118.2}, "columns": ["element", "x", "y", "height_Å"], "atoms": [["Sn", 0.135, 0.2701, -2.702], ["Sn", 0.2167, 0.0, 0.0], ["Sn", 0.7833, 0.0, 0.0], ["Sn", 0.865, 0.7299, 2.702], ["H", 0.195, 0.5998, -1.39], ["H", 0.4048, 0.5998, -1.39], ["H", 0.5952, 0.4002, 1.39], ["H", 0.805, 0.4002, 1.39], ["C", 0.6032, 0.3955, -1.924], ["C", 0.7923, 0.3955, -1.924], ["C", 0.7017, 0.5911, -1.542], ["C", 0.8894, 0.5911, -1.542], ["C", 0.1106, 0.4089, 1.542], ["C", 0.2983, 0.4089, 1.542], ["C", 0.2077, 0.6045, 1.924], ["C", 0.3967, 0.6045, 1.924], ["O", 0.43, 0.2759, -2.124], ["O", 0.8459, 0.2759, -2.124], ["O", 0.2598, 0.5196, -1.417], ["O", 0.0638, 0.7064, -1.297], ["O", 0.6426, 0.7064, -1.297], ["O", 0.0481, 0.0962, -1.091], ["O", 0.9519, 0.9038, 1.091], ["O", 0.3574, 0.2936, 1.297], ["O", 0.9362, 0.2936, 1.297], ["O", 0.7402, 0.4803, 1.417], ["O", 0.1541, 0.7241, 2.124], ["O", 0.57, 0.7241, 2.124]], "relaxed_in": "r²SCAN+rVV10"}, "bulk_crystal": {"cell": {"a": 12.431, "b": 7.805, "c": 8.211, "beta": 120.61}, "sites": [["Sn", "4g", 0, 0.2129, 0], ["Sn", "4i", 0.3091, 0, 0.1587], ["H", "8j", 0.1193, 0.3966, 0.46], ["C", "8j", 0.1163, 0.0936, 0.4726], ["C", "8j", 0.1834, 0.0935, 0.6798], ["O", "4i", 0.1179, 0, 0.0463], ["O", "4i", 0.3448, 0, 0.4594], ["O", "8j", 0.0755, 0.2088, 0.3491], ["O", "8j", 0.2264, 0.2039, 0.8085]], "relaxed_in": "r²SCAN+rVV10", "starting_structure": "a measured one from the Crystallography Open Database"}}, "ground_state": {"method": "r²SCAN+rVV10", "program": "dft", "energy_above_hull_meV_per_atom": 324, "magnetic_order": "none"}, "notes_on_the_results": {"notes": ["Where the edges lie is less sure than the gap, since other valleys may come close.", "In HSE06, by the DFT code, at the same positions and without spin–orbit coupling, the layer's gap is 3.67 eV, direct or nearly so. The crystal's gap in HSE06 is 3.13 eV.", "In the DFT code's r²SCAN+rVV10, the layer's gap is 2.93 eV with spin–orbit coupling and 2.93 eV without.", "The shortest contact between the crystal's layers is Sn–O, which may be partly a chemical bond, unlike those in the van der Waals crystals of our tests."]}, "run_times": {"this_property": ["r²SCAN+rVV10 single point, 3 runs (28 atoms, 45 k-points): 7 to 12 s each on 16 vCPUs (AMD EPYC), summing to 28 s.", "r²SCAN+rVV10 single point, 3 runs (28 atoms, 9 k-points, cell with vacuum): 16 to 18 s each on 4 vCPUs (AMD EPYC), summing to 51 s.", "r²SCAN+rVV10 relaxation in a fixed cell, 4 runs (28 atoms, 9 k-points, cell with vacuum): from 12 s (6 steps) to 24 s (12 steps) on 16 vCPUs (AMD EPYC), summing to 65 s.", "r²SCAN+rVV10 single point with band energies, 4 runs (28 atoms, 9 k-points, cell with vacuum): from 14 s to 19 s (both of those: bands at 26 k-points) on 16 vCPUs (AMD EPYC), summing to 67 s.", "HSE06 single point with band energies (28 atoms, 9 k-points, bands at 4 k-points, cell with vacuum): 32 s on 32 vCPUs (AMD EPYC).", "HSE06 single point with band energies (28 atoms, 3×3×3 k-mesh, bands at 7 k-points): 25 s on 16 vCPUs (AMD EPYC).", "r²SCAN+rVV10+SOC single point with band energies (28 atoms, 9 k-points, bands at 10 k-points, cell with vacuum): 21 s on 16 vCPUs (AMD EPYC).", "Together these used 75 vCPU-minutes."]}}